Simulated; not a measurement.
{"molecule": "InClBr2", "what": "The cross section and rate for the ionisation of dibromochloroindium by electrons, with its polarisability, in the gas", "formula": "Br2ClIn", "about": "Each species is calculated as one molecule in vacuum, in its lowest form found. Molecules are chosen to fill series, and some have never been made.", "series": ["The ions of MClBr2, in the gas", "The ions of InBr2X, in the gas", "The ions of InClX2, in the gas", "The ions of InCl₃₋ₙBrₙ, in the gas", "The ions of InClBrₙ, in the gas"], "method": {"structure": "The lowest form found of the neutral, a singlet, from starts that the learned potential OrbMol-v2 proposed. It was relaxed in ωB97X-D3(BJ), in PySCF.", "cross_section": "The binary-encounter-Bethe (BEB) model of Kim and Rudd (Phys. Rev. A 50, 3954), a formula with no fitted constant, on the binding and kinetic energies of Hartree–Fock orbitals from PySCF 2.15.1. Those are in def2-TZVP. The level with the largest share (63%) of the orbital that ωB97X-D3(BJ)'s ion lacks is moved to ωB97M-V's vertical ionisation energy, as is any that lies above that, and the others keep Hartree–Fock's energies, which are often too deep. The rates depend strongly on those levels, so they're rougher than the peak. It's the total over all the ions that a collision gives, but leaves out excitation followed by autoionisation. Orbitals of like energies are listed together. Atoms beyond Ne have that basis uncontracted, and SBKJC core potentials, after Huo and Kim (Chem. Phys. Lett. 319, 576). Ionisation from those cores is left out.", "on_G₀W₀'s_levels": "The same sum, on ωB97X-D3(BJ)'s orbitals in that basis, with their binding energies from PySCF's G₀W₀ (density-fitted, by analytic continuation), and with no level moved. Each estimates a band of the photoelectron spectrum, without spin–orbit coupling, though beyond about 20 eV a real band often breaks up into satellites. Levels that DFT puts deeper than 40 eV only keep DFT's energies, and are marked so. A level's make-up is Löwdin's, in the free atoms' orbitals.", "dipole_and_polarisability": "ωB97M-V without its VV10 term, in PySCF, with all electrons in x2c-TZVPPall and diffuse functions. The polarisability is the electronic part alone, from the dipole in small static fields."}, "checks_against_measurements": ["On 13 measured peak cross sections of main-group molecules (etchants, CO2 and halides of Si, Ga, Ge and Sn), BEB on Hartree–Fock's levels is off by a mean of 1.54 Å² (20.6%), and it misses the limits that were set beforehand (20% in values, 50% in their differences, and 85% of those with the right sign). Its mean signed error is -9.8%, and its largest is 3.71 Å². Its differences between related molecules are 38% off, and 10 of the 11 that are clearly not zero have the right sign. On those 13, BEB on G₀W₀'s levels is off by 22.7%, and misses the limits too. On 7 more (alcohols, oxides of nitrogen and C2H2), which are too few to judge, the two are off by 12.5% and 20.6%, or 16.1% and 19.5% with a rough value for SiMe4.", "The rates, and the cross sections away from the peak, aren't checked.", "On 240 measured photoelectron bands up to 20 eV, of 50 small closed-shell molecules with no metal (matched in order), G₀W₀ is off by a mean of 0.24 eV (1.6%) and at most 1.0 eV, which passes the limit of 3% that was set beforehand. On 58 measured first bands of closed shells, many with heavy atoms, G₀W₀ is off by a mean of 0.15 eV (1.3%) and at most 0.5 eV, which passes the limit of 3% that was set beforehand. Radicals' aren't checked.", "On 16 measured polarisabilities (of hydrides, halides, three metallocenes and OsO4), ωB97M-V is off by a mean of 0.31 Å³ (3.6%), which passes the limit of 6% that was set beforehand, as do its trends. It had no case like this one, so this counts as unchecked."], "vertical_ionisation_energy_eV": {"ωB97M-V": 10.95, "PBE0-D3(BJ)": 10.62, "r²SCAN-D4": 10.37, "B2GP-PLYP-D3(BJ)": 10.95, "CCSD(T)": 11.01}, "Hartree–Fock_orbitals_[binding_eV,kinetic_eV,electrons]": [[11.7, 19.3, 2, "moved to the ionisation energy"], [11.8, 18.5, 2], [11.8, 20.7, 2], [12.1, 18.3, 2], [12.3, 23.8, 2], [13.1, 21.8, 2], [13.5, 21.0, 4], [15.8, 20.2, 2], [27.8, 31.3, 4], [28.7, 48.4, 2], [30.4, 122.9, 4], [30.7, 105.4, 4], [31.1, 85.6, 2], [99.8, 89.6, 6], [147.0, 59.7, 2]], "BEB_cross_section_Å²": {"12 eV": 0.181, "15 eV": 2.24, "20 eV": 5.88, "30 eV": 10.1, "50 eV": 13.4, "70 eV": 13.9, "100 eV": 13.3, "200 eV": 10.4, "500 eV": 6.1, "1000 eV": 3.71}, "its_peak": {"eV": 68, "Å²": 13.9}, "BEB_rate_coefficient_for_Maxwellian_electrons_m³_per_s": {"kT = 2 eV": {"value": 2.9e-16, "with_the_methods'_highest_and_lowest_ionisation_energies": [2.8e-16, 3.2e-16]}, "kT = 3 eV": {"value": 2.8e-15, "with_the_methods'_highest_and_lowest_ionisation_energies": [2.8e-15, 3e-15]}, "kT = 5 eV": {"value": 2e-14, "with_the_methods'_highest_and_lowest_ionisation_energies": [2e-14, 2.1e-14]}, "kT = 10 eV": {"value": 1e-13, "with_the_methods'_highest_and_lowest_ionisation_energies": [1e-13, 1e-13]}}, "on_G₀W₀'s_levels": {"G₀W₀_levels_[binding_eV,kinetic_eV,electrons,make-up]": [[11.2, 20.0, 6, "95% Br 4p"], [11.5, 19.6, 2, "74% Br 4p, 22% Cl 3p"], [11.7, 25.0, 2, "66% Cl 3p, 32% Br 4p"], [12.3, 21.0, 2, "73% Cl 3p"], [12.7, 20.0, 2, "57% Br 4p, 31% Cl 3p"], [12.8, 22.4, 2, "46% Cl 3p, 41% Br 4p"], [15.1, 20.6, 2, "34% Br 4p, 31% In 5s"], [24.0, 50.2, 2, "61% Br 4s, 30% In 4d"], [24.2, 56.4, 2, "35% In 4d, 32% Br 4s"], [24.7, 59.6, 2, "39% In 4d, 28% Br 4s"], [26.5, 83.3, 4, "68% In 4d, 27% Br 4s"], [26.5, 121.3, 4, "100% In 4d"], [26.7, 69.8, 2, "56% In 4d, 38% Cl 3s"], [87.3, 89.8, 6, "100% In 4p", "DFT's"], [130.4, 60.5, 2, "100% In 4s", "DFT's"]], "BEB_cross_section_Å²": {"12 eV": 0.395, "15 eV": 2.91, "20 eV": 6.81, "30 eV": 11.4, "50 eV": 14.9, "70 eV": 15.3, "100 eV": 14.6, "200 eV": 11.4, "500 eV": 6.65, "1000 eV": 4.04}, "its_peak": {"eV": 66, "Å²": 15.3}, "BEB_rate_coefficient_for_Maxwellian_electrons_m³_per_s": {"kT = 2 eV": 3.8e-16, "kT = 3 eV": 3.5e-15, "kT = 5 eV": 2.3e-14, "kT = 10 eV": 1.2e-13}, "agreement": "Its first level, at 11.11 eV, is within 1% of ωB97M-V's vertical ionisation energy without its spin–orbit shift. Its peak is 10% above that on Hartree–Fock's levels, and its rate at kT = 3 eV is 25% above theirs."}, "in_ωB97M-V": {"dipole_moment_D": 0.47, "mean_polarisability_Å³": 13.9}, "atoms_in_ωB97X-D3(BJ)_Å": "In 0.000 0.000 0.000; Cl -0.491 -0.134 -2.232; Br 1.735 1.507 0.741; Br -1.224 -1.368 1.569", "run_times": ["ωB97X-D3(BJ) relaxations of a neutral species, with its vibrations, and its single points in four functionals and with spin–orbit coupling, and its ions at that structure, its Hartree–Fock orbitals and its dipole in small fields, in PySCF (4 atoms): 637 s on 4 vCPUs (AMD EPYC).", "ωB97X-D3(BJ) single points of a neutral and its cation, with the neutral's Hartree–Fock orbitals and G0W0 levels, in PySCF (4 atoms): 177 s on 4 vCPUs (AMD EPYC)."]}